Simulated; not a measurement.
{"formula": "BaAl4Se7", "space_group": "Pc", "property": "an insulator's quasiparticle gap, as photoemission measures it", "method": {"name": "G₀W₀, starting from the crystal as relaxed in r²SCAN+rVV10", "program": "dft", "settings": {"start": "PBE"}, "as_run": ["G₀W₀ from PBE, by the DFT code, on the structure that r²SCAN+rVV10 relaxed in the DFT code, with the screening's full dependence on frequency and without spin–orbit coupling or phonons."], "by_quantity": ["band gap, least direct gap: G₀W₀ from PBE"], "in_general": "One step of many-body perturbation theory corrects a starting functional's band edges for screened exchange and correlation. Excitons, phonons and spin–orbit coupling, which usually lower absorption edges, are left out. Started from r²SCAN it averaged 0.1 eV above 24 simple solids' measured gaps, and started from HSE06 0.3, scattering by 0.2. From r²SCAN, shallow filled d levels left gaps too narrow, by 1.4 eV in CuCl and 0.5 in ZnO, probably partly because our basis is incomplete. The DFT code calculates the quasiparticle levels. Our own scripts extrapolate them in plane waves and k-points, interpolate the corrections onto the crystal's denser bands, and for heavy atoms may estimate spin–orbit coupling from its effect in r²SCAN.", "caveats": ["One step of GW depends on its start. From PBE it usually leaves gaps too narrow, most with shallow filled d levels, or where it more than doubles PBE's gap."]}, "notes": ["G₀W₀ from PBE, by the DFT code, on the structure that r²SCAN+rVV10 relaxed in the DFT code, with the screening's full dependence on frequency and without spin–orbit coupling or phonons."], "structure": {"cell": {"a": 7.652, "b": 6.523, "c": 14.704, "beta": 121.17}, "sites": [["Ba", "2a", 0, 0.1444, 0], ["Al", "2a", 0.0739, 0.3452, 0.3184], ["Al", "2a", 0.3296, 0.1345, 0.8209], ["Al", "2a", 0.559, 0.338, 0.3051], ["Al", "2a", 0.5652, 0.4882, 0.0445], ["Se", "2a", 0.0025, -0.0003, 0.2673], ["Se", "2a", 0.2393, 0.394, 0.5025], ["Se", "2a", 0.2402, 0.4791, 0.739], ["Se", "2a", 0.4703, 0.0125, 0.2253], ["Se", "2a", 0.5596, 0.1358, 0.0061], ["Se", "2a", 0.7481, 0.4745, 0.7401], ["Se", "2a", 0.7788, 0.3522, 0.4913]], "relaxed_in": "r²SCAN+rVV10", "starting_structure": "a measured one from the Crystallography Open Database"}, "values": {"band_gap_by_G₀W₀_from_PBE_in_eV": 3.86, "least_direct_gap_by_G₀W₀_from_PBE_in_eV": 3.86, "excess_of_the_least_direct_gap_over_the_band_gap_by_G₀W₀_from_PBE_in_eV": 0}, "notes_on_the_results": {"notes": ["Band gap by G₀W₀: 3.86 eV, direct, at the zone-boundary point k = (0, 0.5, 0). Here k is in the reciprocal axes of the conventional cell.", "In PBE, G₀W₀'s two edge states lie 2.45 eV apart. With bare exact exchange in place of PBE's exchange and correlation they would lie 9.1 eV apart, so screening takes back 5.2 eV. The quasiparticles' weights Z are 0.77 at the top and 0.80 at the bottom.", "Convergence: 16 k-points, with the screening and the empty bands cut off at 100 eV, give an unconverged 3.63 eV. Extrapolating the mesh, from 8 and 16 points, changes that by +0.01 eV. Extrapolating the basis, by runs with harder PAW files and cutoffs of up to 260 eV on a coarser mesh, and by a remainder that is fitted to higher cutoffs in small cells, changes it by +0.22 eV. The numerical error is about ±0.06 eV, mostly from the basis.", "Spin–orbit coupling changes r²SCAN's gap by under 0.02 eV."], "on_the_method": {"caveats": ["The numerical error is about ±0.06 eV, mostly from the basis."], "uncertainty_of_the_calculation": {"band gap": "0.06 eV"}}}, "run_times": {"this_calculation": ["G₀W₀@PBE quasiparticle energies with their ground state, 4 runs (24 atoms): from 2.5 min (2 k-points, 1,700 bands, 105 eV screening cutoff) to 37 min (8 k-points, 1,560 bands, 100 eV screening cutoff) on 16 vCPUs (AMD EPYC), summing to 53 min.", "G₀W₀@PBE quasiparticle energies with their ground state (24 atoms, 2 k-points, 1,560 bands, 100 eV screening cutoff): 4.2 min on 4 vCPUs (AMD EPYC).", "G₀W₀@PBE quasiparticle energies with their ground state, 2 runs (24 atoms): 26 min (16 k-points, 1,560 bands, 100 eV screening cutoff) and 27 min (2 k-points, 6,145 bands, 260 eV screening cutoff) on 60 vCPUs (AMD EPYC).", "r²SCAN+rVV10 single point with band energies, 2 runs (24 atoms, 18 k-points, bands at 1 k-point): 17 to 19 s each on 4 vCPUs (AMD EPYC).", "r²SCAN single point (24 atoms, 18 k-points): 17 s on 4 vCPUs (AMD EPYC).", "r²SCAN single point (24 atoms, 64 k-points): 26 s on 16 vCPUs (AMD EPYC).", "r²SCAN single point with band energies (24 atoms, 18 k-points, bands at 55 k-points): 29 s on 16 vCPUs (AMD EPYC).", "r²SCAN single point with band energies (24 atoms, 18 k-points, bands at 5 k-points): 19 s on 4 vCPUs (AMD EPYC).", "r²SCAN+SOC single point with band energies (24 atoms, 18 k-points, with a search for the band edges over many further k-points): 47 s on 16 vCPUs (AMD EPYC).", "Together these used 68 vCPU-hours."]}}